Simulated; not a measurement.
{"formula": "NiPdAg", "space_group": "P4/nmm", "property": "optical response and colour of a metal", "method": {"name": "r²SCAN", "program": "dft", "known_error": "In our tests on 21 metals, its reflectance near 633 nm missed the measured one by 4 percentage points in the median, but by 19 to 28 in copper, TiN and AuAl₂, and in an earlier test by 38 in VN."}, "notes": ["The spectrum is that of independent particles, without local fields or spin–orbit coupling. The free electrons' damping isn't calculated, but taken as 0.1 eV. The transitions between bands are smeared by 0.1 eV, and their lifetimes, which would smooth peaks and dips, are left out.", "A reflectance is a flat surface's at normal incidence, and the colour is that of its mirror reflection in daylight. They and ε are means over polarisations. The film is free-standing and has that mean ε, and the sunlight is AM1.5G. The sphere is far smaller than the wavelength, and a value for a range is a mean over photon energy.", "r²SCAN puts the filled d bands of Ag too high, so any transitions from them begin too low, in a true metal by some tenths of an eV. These are the figures of the magnetic order that is given, and can change much with that order. The plasma energy and colour can be far off if the moments are false.", "The lowest plasmon is taken as the first energy at which ε₁ rises through zero with an ε₂ under 2, or under 5 if that zero is sharp.", "The remaining notes are on the crystal's structure and ground state.", "r²SCAN can give a metal moments that are too large, or that the real one lacks, and can choose the wrong order."], "caution": "The crystal's structure or ground state is in some doubt; see the notes after the results.", "values": {"unscreened_plasma_energy_of_free_electrons_eV": 6.23, "least_unscreened_plasma_energy_over_polarisations_eV": 5.92, "polarisation_of_plasmon_and_onset": "none, as they are those of the mean ε", "lowest_plasmon_eV": null, "interband_onset_eV": null, "reflectance_percent": {"450 nm": 61, "550 nm": 64, "633 nm": 65, "650 nm": 66}, "permittivity_at_633_nm": {"ε1": -10, "ε2": 16}, "interband_ε2": {"0.5 eV": 64, "0.75 eV": 49, "1 eV": 39, "1.25 eV": 31, "1.5 eV": 21, "2 eV": 15, "3 eV": 9.3, "5 eV": 4.3}, "plasmonic_quality_−ε1/ε2_at_633_nm": 0.63, "colour_CIELAB": {"L*": 84, "a*": 0, "b*": 2, "C*": 2}, "sunlight_absorbed_by_an_opaque_piece_percent": 29, "daylight_through_a_10_nm_film_percent": 26, "width_of_hyperbolic_range_eV": 0.0, "absorption_of_a_small_sphere_in_water_um2_per_um3": {"400 to 700 nm": 19, "700 to 1350 nm": 3.7}, "mean_interband_ε2_from_800_to_2500_nm": 39}, "structure": {"origin_choice": 2, "cell": {"a": 2.797, "c": 10.93}, "sites": [["Ni", "2c", 0.25, 0.25, 0.0618], ["Pd", "2c", 0.25, 0.25, 0.7858], ["Ag", "2c", 0.25, 0.25, 0.4022]], "relaxed_in": "r²SCAN", "starting_structure": "a calculated one from the Alexandria database"}, "ground_state": {"method": "r²SCAN", "program": "dft", "energy_above_hull_meV_per_atom": 51, "magnetic_order": "ferromagnetic", "kind_of_order_is_decided_in_this_method": false}, "notes_on_the_results": {"notes": ["The free electrons' plasma energy is 6.23 eV (6.4 across c and 5.9 along c). The mean ε₁ first rises through zero at 7.86 eV, but with an ε₂ of 2.2 that is too damped to count as a plasmon. With such a loss a zero counts only if its width is under a fifth of its energy, and this one's width is 5.74 eV. The mean ε has no plasmon up to 24 eV.", "The mean ε₂ of the transitions between bands is already over 1 at 0.3 eV, the lowest energy that is looked at, so no onset is given.", "The absorption of a small sphere of it in water has no strong, clear peak between 0.5 and 5 eV, but rises to 100 μm² per μm³ by 5 eV. The sphere's plasmon needs ε₁ near −3.5 and a small ε₂.", "From 7.57 eV to 8 eV, the highest that is looked at, ε₁ is negative for one polarisation and positive for another. But to count as hyperbolic it has to be larger in size than ε₂ in both, and no such range is 0.05 eV wide. Within that stretch it comes nearest at 7.76 eV, where ε is −0.24 + 2.3i across c and 0.23 + 2.1i along c.", "The remaining notes are on the crystal's structure and ground state.", "The magnetic order is undecided, since the lowest states are too close to rank with confidence."]}, "run_times": {"this_property": ["r²SCAN single point with independent-particle optics (6 atoms, 1,296 k-points, 324-point k-mesh for the optics, 106 bands, k·p interpolation between the k-points, spin-polarised): 2.8 min on 4 vCPUs (AMD EPYC)."]}}